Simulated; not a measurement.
{"formula": "ScTe", "space_group": "P6_3/mmc", "property": "barrier to an atom's migration", "of": {"atom": "Sc", "mechanism": "interstitial", "path": "the easiest"}, "method": {"name": "r²SCAN in a supercell, on paths from nudged elastic bands in the learned potential PET-MAD", "program": "The DFT code, with UPET 0.3.1 and ASE 3.30 for the paths"}, "notes": ["The barrier is the least energy, above the lowest form of one isolated interstitial, at which the hops that were found join into an endless path. The energy to make the interstitial, its binding to other defects, and zero-point motion are left out.", "The supercell has 72 atoms and repeats every 12.4 Å, with the crystal's lattice held. The interstitial is neutral, since the crystal is a metal.", "The potential's own figures, the hops' lengths and the size corrections come from structures that the learned potential PET-MAD relaxed and DFT didn't. The potential was trained on r²SCAN.", "Each energy has its own size correction, for the strain between the defect and its periodic copies, which the potential finds in a cell of 216 atoms.", "The search follows a limited number of forms and hops, and can miss a lower path.", "Fixed settings of the search for hops, unless a run says otherwise: BFGS relaxes the defect's forms to 0.015 eV/Å or for 150 steps, whichever comes first. Each hop is first relaxed halfway along, in up to 5 of the roomiest ways past the atoms in between. Only hops that may bear on a barrier, and a few more, get a band, by one of those ways. Another way gets one only if its middle lies below that band's top, so a lower way can be missed. A band starts with 5 to 9 images between its ends, and has springs of 1 eV/Å² and the improved tangent. FIRE moves it to 0.3 eV/Å or for 25 steps, and then, with its top image climbing and looser limits for the others, to 0.04 eV/Å or for 80 steps. A band that passes a resting place is split there. A top image that hasn't settled is then moved on its own, by BFGS. A hop is given up if its ends relax to other places, if over 0.12 eV/Å is left on its top image, or if an atom jumps over 2.2 Å between images. In a larger cell BFGS relaxes each form and saddle to 0.01 eV/Å or for 110 steps, with a saddle kept from moving along its unstable mode, or along its band if none is found. It counts as lost there if its fastest atom's distance to one of its 4 nearest neighbours changes by over 0.3 Å. Any band still running 120 minutes into the search is stopped, and so is any relaxation at 180 minutes.", "Fixed settings of the denser bands in PET-MAD: up to 12 hops that still have no saddle, and may decide the easiest path or the barrier that was asked for, get such bands from two starts, and keep the lower. Those have 7 to 35 images between their ends, whatever number the run has set, and springs of 5 eV/Å². FIRE moves them whole for up to 250 steps, and only then do their top images climb, by BFGS. They are given up 220 minutes into the search, and in this potential the search's other two limits on time are 180 minutes longer than usual.", "Fixed settings of DFT's correction of a hop: it takes up to 10 quasi-Newton steps, which start from the potential's force constants and move no atom over 0.2 Å. They end once the next is predicted to change the energy by under 0.02 eV, or 0.06 after the last that is allowed, and that change is added. A saddle whose first forces reach 0.15 eV/Å (rms) is also tested by a step off it, if any step is left.", "The values leave out spin–orbit coupling.", "The remaining notes are on the crystal's structure and ground state.", "A real form can lie above another if it is made at high pressure or temperature. DFT can also misrank two forms, as r²SCAN puts rutile above anatase, and hcp Co above bcc."], "structure": {"cell": {"a": 4.132, "c": 13.735}, "sites": [["Sc", "4f", "1/3", "2/3", 0.6192], ["Te", "2a", 0, 0, 0], ["Te", "2c", "1/3", "2/3", 0.25]], "relaxed_in": "r²SCAN", "starting_structure": "a measured one from the Crystallography Open Database"}, "values": {"barrier_eV": 0.79, "path_crosses_the_crystal": "in the ab plane", "hops_calculated_in_DFT": [{"between": "two like interstitial sites", "atoms_move_in_step": false, "atoms_move_by_Å": [2.99, 2.98], "saddle_above_the_lowest_form_eV": 0.79}], "neighbours_of_the_atom_that_moves_farthest": {"at_the_limiting_saddle": "3 Te at 2.76 to 2.79 Å and 4 Sc at 3.06 to 3.30 Å", "nearest_other_atom_there": "Te at 3.42 Å", "nearest_Te_there_had_they_not_moved": "2.14 to 2.63 Å", "nearest_Te_when_it_is_on_its_lattice_site": "6 at 2.89 to 2.99 Å"}, "size_correction_in_the_barrier_eV": -0.1, "by_the_learned_potential_alone": {"barrier_eV": 1.0, "energies_along_the_limiting_hop_without_size_correction_eV": [0.0, 0.21, 0.84, 1.1, 0.97, 1.1, 0.81, 0.21, 0.0], "limiting_hop_bows_by_Å": 0.3}}, "ground_state": {"method": "r²SCAN", "program": "dft", "energy_above_hull_meV_per_atom": 19, "magnetic_order": "none"}, "notes_on_the_results": {"notes": ["As the potential relaxes it, without DFT, the interstitial is at (0.00, 0.00, 0.25), with 5 Te at 2.72 to 3.06 Å and 6 Sc at 3.15 Å.", "In the potential, and before any correction for the cell's size, the limiting hop has a resting place on the way, 0.14 eV below the saddle.", "On the potential's interstitial and saddle, r²SCAN found forces of 0.12 eV/Å (rms). Relaxing them in r²SCAN moved atoms by up to 0.28 Å. That took 1 step for the interstitial and 2 steps for the saddle.", "Of 4 candidate hops, the potential has a finished band for each. With no correction for the cell's size, it has the limiting hop's top at 1.10 eV. The lowest hops that this calculation left to the potential are one in which 2 atoms move together, by 5.09 and 2.99 Å, with its top at 2.00 eV; one in which 2 atoms move together, by 5.60 and 2.99 Å, at 2.38 eV; one of 4.13 Å along a, at 2.71 eV.", "Joining hops into one network in all three directions takes 2.28 eV, by a calculation that rests partly on structures which only the potential relaxed.", "In the supercell the potential has 1.10 eV for the saddle that limits its own easiest path, and on the same structures, with no atom moved, a second potential, PET-OMat, has 0.97 eV.", "The remaining notes are on the crystal's structure and ground state.", "The crystal lies 19 meV per atom above another structure of this formula, one from the Materials Project in space group P6_3/mmc too but with its atoms arranged differently."]}, "run_times": {"this_property": ["The learned potential PET-MAD, relaxations and nudged elastic bands for an interstitial's hops, then single points of the smaller cell in PET-OMat (73 atoms, at least 4 paths, minima and saddles relaxed again with 217 atoms): 17 min on 16 vCPUs (AMD EPYC).", "The learned potential PET-MAD, finite-difference Hessian to precondition DFT's steps, 2 runs (73 atoms): 38 to 44 s each on 4 vCPUs (Intel Xeon).", "r²SCAN single point, 5 runs (73 atoms, 48 k-points): 83 s to 3.8 min each on 16 vCPUs (AMD EPYC), summing to 14 min.", "Together these used 8.2 vCPU-hours."]}}